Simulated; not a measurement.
{"material": "amorphous Al₀.₈Ta₀.₂O₁.₇ on Ga₂AsP", "family": "amorphous insulators on silicon, germanium and other cubic channels", "design": {"channel": "Ga2AsP", "host": "Al", "guest": "Ta", "share": 0.2, "nitrogen": 0}, "what": "one cell of amorphous Al₀.₈Ta₀.₂O₁.₇", "formula": "Al35Ta9O75", "method": "Quenched from the melt with the learned potential PET-MAD, which also gave the vibrations, and relaxed with its cell in r²SCAN (our DFT code). The gap with vibrations is from one snapshot, so its difference from the gap at rest is noisy. A gap is at Γ. It passes over one filled level for every 20 anions, and up to as many empty ones that are spread over fewer than ten atoms. The number of empty levels that are passed over is 4 in r²SCAN, 1 in HSE06, and in dielectric-dependent PBE0 1 at rest and 4 in the snapshot. So those four gaps may not all end on the same level. With 1 empty level passed over in each, and the same filled ones, the gaps would be 4.21, 5.41, 7.12 and 6.83 eV. Our DFT code is version 0.2.0, and VASP is version 6.6.1, in our patched build r10. PET-MAD gives forces in two ways, as the gradient of its energy and by a quicker direct prediction, which needn't agree with it. This cell was quenched with the gradient, and the glasses in the method's own check against measurements with the direct forces. The optical permittivity is from r²SCAN in VASP.", "check_against_measurements": {"summary": "This method failed its check, against internal photoemission from one group on 12 channels and photoemission from seven groups on silicon. Between channels, a change in the insulator's conduction edge over the channel's valence edge was 0.68 eV off (root mean square), where 0.5 was allowed and predicting no change gives 0.70. A change of insulator was 0.69 eV off for electrons, against 0.64, and 0.87 for holes, against 0.92. Without silica, both were about twice as far off as predicting no change. Against internal photoemission, the conduction edges of insulators other than silica lay 0.5 eV too low on silicon, on average, and 0.5 eV too high on germanium. Barriers for holes were 0.7 eV too high on average, and Al₂O₃'s and HfO₂'s on silicon 0.9 to 2.3 eV too high. Nine of the alloy channels weren't compared, SiGe among them. The channel's gap, which the barrier for electrons subtracts, is unchecked, as are the density, the permittivity and the bonds.", "properties": {}}, "caveats": ["By our own rule, a cell is partly crystallised if its cations' strongest Bragg peak is over half a perfect crystal's. Glassy ones have 0.15 to 0.4 of it, and some lie between.", "The hybrid's gaps of these glasses can miss those of real films by about 2 eV either way. Silica's is 9.9 eV against a measured 8.9 (Afanas'ev and Stesmans, 2000)."], "quench_ps": 13.8, "partly_crystallised": false, "density_g_cm3": 4.125, "optical_permittivity_zz": 2.913, "gap_ev": {"r2scan": 4.343, "hse06": 5.413, "dielectric_dependent_pbe0": 7.118, "dielectric_dependent_pbe0_with_vibrations": 7.027}, "cations": {"Al": {"anions_around": 4.429, "median_bond_angstrom": 1.801}, "Ta": {"anions_around": 6.0, "median_bond_angstrom": 1.985}}, "largest_force_left_ev_angstrom": 0.019, "structure_from_learned_potential": {"lattice_angstrom": [[11.518, 0.0, 0.0], [0.0, 11.518, 0.0], [0.0, 0.0, 11.518]], "sites_fractional": [["O", 0.3448, 0.6772, 0.7874], ["Al", 0.0162, 0.9834, 0.257], ["Ta", 0.772, 0.8831, 0.3961], ["Al", 0.7983, 0.5641, 0.7654], ["Ta", 0.0302, 0.0104, 0.6797], ["O", 0.1576, 0.5989, 0.836], ["O", 0.1007, 0.9272, 0.9946], ["O", 0.5674, 0.0608, 0.8746], ["O", 0.1179, 0.4173, 0.1746], ["Al", 0.4248, 0.0817, 0.4409], ["O", 0.9098, 0.8992, 0.6568], ["Al", 0.829, 0.1618, 0.5073], ["O", 0.7954, 0.0479, 0.9919], ["O", 0.2798, 0.523, 0.0287], ["Al", 0.1987, 0.1967, 0.7985], ["Al", 0.3246, 0.7175, 0.3324], ["O", 0.9867, 0.0563, 0.8295], ["Al", 0.4014, 0.647, 0.6391], ["O", 0.3752, 0.4381, 0.8139], ["Al", 0.5319, 0.8746, 0.5363], ["O", 0.2481, 0.3287, 0.5607], ["O", 0.1498, 0.1403, 0.6678], ["O", 0.7478, 0.6674, 0.8702], ["O", 0.326, 0.878, 0.9806], ["O", 0.7645, 0.0238, 0.5035], ["O", 0.373, 0.6157, 0.44], ["Al", 0.4001, 0.8228, 0.1004], ["O", 0.2868, 0.1407, 0.4316], ["Ta", 0.022, 0.4276, 0.3344], ["O", 0.1702, 0.484, 0.3894], ["O", 0.6799, 0.3702, 0.3124], ["O", 0.0904, 0.0661, 0.3539], ["Al", 0.2282, 0.9613, 0.9008], ["O", 0.8677, 0.9899, 0.3031], ["O", 0.9695, 0.0475, 0.1254], ["O", 0.4204, 0.8163, 0.252], ["O", 0.75, 0.1057, 0.7288], ["O", 0.3691, 0.0126, 0.8163], ["Al", 0.8942, 0.7544, 0.5889], ["Ta", 0.4749, 0.1282, 0.7326], ["O", 0.526, 0.5433, 0.6682], ["O", 0.1512, 0.3457, 0.7894], ["Ta", 0.1391, 0.1545, 0.4825], ["Al", 0.9731, 0.7311, 0.3098], ["Al", 0.6327, 0.6138, 0.5778], ["O", 0.1394, 0.9666, 0.5517], ["Al", 0.4705, 0.9464, 0.9269], ["Al", 0.0354, 0.0723, 0.9808], ["Ta", 0.1721, 0.7336, 0.728], ["O", 0.2785, 0.7607, 0.6051], ["O", 0.815, 0.7482, 0.2819], ["O", 0.2969, 0.523, 0.6268], ["O", 0.5526, 0.5241, 0.9114], ["Al", 0.1499, 0.5702, 0.1517], ["O", 0.9783, 0.7486, 0.8824], ["O", 0.342, 0.2295, 0.7567], ["Al", 0.755, 0.7875, 0.1503], ["Al", 0.7396, 0.9523, 0.6506], ["O", 0.8585, 0.8244, 0.0441], ["O", 0.9072, 0.3037, 0.7582], ["O", 0.1554, 0.8913, 0.7748], ["O", 0.0705, 0.2884, 0.4091], ["Al", 0.8223, 0.1985, 0.0109], ["Al", 0.5548, 0.456, 0.3387], ["O", 0.744, 0.8204, 0.5512], ["Al", 0.2836, 0.3789, 0.7038], ["Al", 0.7895, 0.2871, 0.2532], ["O", 0.4721, 0.1428, 0.5747], ["O", 0.9109, 0.3673, 0.1997], ["O", 0.1812, 0.1136, 0.924], ["O", 0.0128, 0.4509, 0.9652], ["O", 0.605, 0.8738, 0.3907], ["O", 0.211, 0.8012, 0.3793], ["Ta", 0.5877, 0.6745, 0.954], ["O", 0.5614, 0.2786, 0.7552], ["Al", 0.7154, 0.0331, 0.8649], ["Al", 0.024, 0.6025, 0.9145], ["O", 0.7051, 0.444, 0.7589], ["O", 0.7575, 0.8983, 0.8091], ["O", 0.6672, 0.6852, 0.0928], ["O", 0.0289, 0.5959, 0.2699], ["O", 0.0723, 0.6608, 0.0534], ["Al", 0.2501, 0.8756, 0.501], ["O", 0.4413, 0.6842, 0.0475], ["Al", 0.8108, 0.0287, 0.1538], ["Al", 0.5333, 0.4392, 0.783], ["O", 0.84, 0.2413, 0.3836], ["Al", 0.8346, 0.7964, 0.89], ["O", 0.8948, 0.4647, 0.4273], ["Al", 0.0087, 0.3959, 0.8185], ["O", 0.9745, 0.2286, 0.0043], ["O", 0.5022, 0.0666, 0.3155], ["O", 0.5824, 0.9633, 0.6507], ["O", 0.7355, 0.2632, 0.9125], ["Al", 0.0122, 0.3574, 0.0829], ["O", 0.0302, 0.8358, 0.2102], ["O", 0.9318, 0.7939, 0.4443], ["Al", 0.5365, 0.939, 0.246], ["O", 0.7856, 0.6328, 0.6303], ["O", 0.7526, 0.2888, 0.572], ["O", 0.4373, 0.3857, 0.408], ["O", 0.2768, 0.6306, 0.2154], ["Ta", 0.3073, 0.4591, 0.4689], ["O", 0.4965, 0.5122, 0.2147], ["O", 0.545, 0.8149, 0.8879], ["Al", 0.305, 0.5583, 0.8816], ["O", 0.767, 0.1803, 0.1531], ["O", 0.5254, 0.7288, 0.5768], ["Al", 0.7581, 0.3942, 0.4512], ["O", 0.5006, 0.939, 0.0871], ["O", 0.6965, 0.9238, 0.1975], ["O", 0.3943, 0.9341, 0.494], ["Al", 0.3891, 0.5638, 0.1295], ["O", 0.9432, 0.5342, 0.7906], ["Ta", 0.748, 0.2791, 0.7483], ["Al", 0.0213, 0.8087, 0.0499], ["O", 0.0397, 0.7088, 0.6423], ["O", 0.964, 0.1211, 0.5684], ["O", 0.6482, 0.514, 0.4617]]}, "structure_after_r2scan": {"lattice_angstrom": [[11.274, 0.232, 0.293], [0.232, 11.44, 0.085], [0.293, 0.085, 11.789]], "sites_fractional": [["O", 0.3383, 0.6829, 0.8012], ["Al", 0.0115, 0.9817, 0.2521], ["Ta", 0.7704, 0.8815, 0.4059], ["Al", 0.8012, 0.5635, 0.7684], ["Ta", 0.0262, 0.0128, 0.6848], ["O", 0.1579, 0.5863, 0.8355], ["O", 0.0947, 0.9228, 0.9871], ["O", 0.5677, 0.0636, 0.8693], ["O", 0.1205, 0.412, 0.1696], ["Al", 0.4263, 0.0872, 0.4442], ["O", 0.9101, 0.8982, 0.6534], ["Al", 0.8215, 0.1604, 0.5049], ["O", 0.7959, 0.0463, 0.0026], ["O", 0.2821, 0.5231, 0.032], ["Al", 0.201, 0.1931, 0.7885], ["Al", 0.3356, 0.7117, 0.3227], ["O", 0.9707, 0.054, 0.832], ["Al", 0.4071, 0.6533, 0.6626], ["O", 0.3781, 0.4387, 0.8159], ["Al", 0.5308, 0.8777, 0.5445], ["O", 0.2505, 0.3422, 0.5708], ["O", 0.1426, 0.1362, 0.6687], ["O", 0.7558, 0.6707, 0.8715], ["O", 0.3245, 0.8857, 0.9782], ["O", 0.7612, 0.0213, 0.5064], ["O", 0.4057, 0.5976, 0.4038], ["Al", 0.3967, 0.8306, 0.0959], ["O", 0.2829, 0.147, 0.44], ["Ta", 0.0274, 0.4251, 0.3303], ["O", 0.172, 0.4788, 0.39], ["O", 0.6758, 0.3912, 0.3167], ["O", 0.0956, 0.0516, 0.3431], ["Al", 0.2264, 0.9595, 0.8909], ["O", 0.8586, 0.9894, 0.3021], ["O", 0.9672, 0.0492, 0.1264], ["O", 0.4235, 0.8215, 0.2429], ["O", 0.7475, 0.1054, 0.7164], ["O", 0.3711, 0.012, 0.8078], ["Al", 0.8978, 0.751, 0.5897], ["Ta", 0.4861, 0.1255, 0.7243], ["O", 0.5419, 0.5594, 0.6939], ["O", 0.1551, 0.3441, 0.7923], ["Ta", 0.1257, 0.1365, 0.4706], ["Al", 0.9687, 0.7262, 0.3062], ["Al", 0.6382, 0.6213, 0.5856], ["O", 0.1356, 0.964, 0.5485], ["Al", 0.4707, 0.9508, 0.9201], ["Al", 0.0257, 0.0702, 0.9769], ["Ta", 0.1586, 0.7301, 0.737], ["O", 0.2781, 0.7592, 0.6182], ["O", 0.8127, 0.7524, 0.2794], ["O", 0.3224, 0.5292, 0.623], ["O", 0.551, 0.5223, 0.9232], ["Al", 0.1536, 0.5673, 0.1448], ["O", 0.989, 0.7449, 0.8619], ["O", 0.3466, 0.2286, 0.7473], ["Al", 0.7534, 0.7894, 0.1496], ["Al", 0.7401, 0.9513, 0.659], ["O", 0.865, 0.8146, 0.0405], ["O", 0.9134, 0.3003, 0.76], ["O", 0.1505, 0.8961, 0.77], ["O", 0.0672, 0.2791, 0.4022], ["Al", 0.8133, 0.2003, 0.014], ["Al", 0.5388, 0.481, 0.3457], ["O", 0.7422, 0.8182, 0.5621], ["Al", 0.2915, 0.3842, 0.7068], ["Al", 0.7801, 0.2942, 0.2556], ["O", 0.4858, 0.1453, 0.5678], ["O", 0.9105, 0.3645, 0.2046], ["O", 0.172, 0.1104, 0.9124], ["O", 0.0073, 0.4486, 0.9698], ["O", 0.6067, 0.8714, 0.4021], ["O", 0.2253, 0.791, 0.3926], ["Ta", 0.5905, 0.6747, 0.9562], ["O", 0.5664, 0.2823, 0.7502], ["Al", 0.7245, 0.0545, 0.8702], ["Al", 0.0206, 0.5977, 0.9156], ["O", 0.7124, 0.4403, 0.7755], ["O", 0.761, 0.9097, 0.8184], ["O", 0.6658, 0.6924, 0.0907], ["O", 0.0305, 0.593, 0.2629], ["O", 0.0707, 0.6584, 0.0473], ["Al", 0.2554, 0.8678, 0.5088], ["O", 0.4383, 0.6894, 0.0479], ["Al", 0.8019, 0.0349, 0.1591], ["Al", 0.5398, 0.441, 0.7942], ["O", 0.8242, 0.2346, 0.38], ["Al", 0.8419, 0.8004, 0.8886], ["O", 0.8934, 0.4627, 0.4224], ["Al", 0.0084, 0.3897, 0.8266], ["O", 0.9667, 0.2316, 0.0029], ["O", 0.4961, 0.0663, 0.3133], ["O", 0.5779, 0.9622, 0.6582], ["O", 0.7322, 0.2258, 0.898], ["Al", 0.011, 0.3542, 0.0858], ["O", 0.0336, 0.8326, 0.2104], ["O", 0.9284, 0.783, 0.4422], ["Al", 0.5277, 0.9483, 0.2289], ["O", 0.7925, 0.628, 0.6338], ["O", 0.7554, 0.2964, 0.5715], ["O", 0.4419, 0.3749, 0.4117], ["O", 0.2736, 0.6361, 0.2096], ["Ta", 0.3109, 0.458, 0.4715], ["O", 0.4999, 0.5072, 0.2061], ["O", 0.5461, 0.8132, 0.8859], ["Al", 0.3046, 0.5572, 0.8874], ["O", 0.755, 0.1909, 0.1548], ["O", 0.5192, 0.731, 0.5802], ["Al", 0.7508, 0.4021, 0.4488], ["O", 0.4942, 0.9489, 0.078], ["O", 0.6883, 0.9281, 0.1897], ["O", 0.3932, 0.9409, 0.5035], ["Al", 0.3927, 0.5634, 0.1256], ["O", 0.946, 0.5293, 0.7952], ["Ta", 0.7543, 0.2783, 0.7386], ["Al", 0.0248, 0.8085, 0.0577], ["O", 0.0433, 0.7019, 0.6374], ["O", 0.9587, 0.1213, 0.5651], ["O", 0.643, 0.5236, 0.4725]]}, "run_times": ["r²SCAN and HSE06 on the channel's crystal in our DFT code (8 atoms): 49 s on 16 vCPUs (AMD EPYC).", "melt and quench of the insulator on the channel with PET-MAD, 10 runs (235 atoms): 700 to 1,373 s each on 16 vCPUs (AMD EPYC, Intel Xeon).", "r²SCAN relaxation of the stack in our DFT code, 10 runs (235 atoms): 227 to 734 s each on 16 vCPUs (Intel Xeon).", "melt, quench and vibrations of the glass with PET-MAD, on its energy's gradient, 6 runs (119 atoms): 4,141 to 4,448 s each on 4 vCPUs (AMD EPYC).", "r²SCAN relaxation of the glass in our DFT code, 6 runs (119 atoms): 109 to 292 s each on 16 vCPUs (AMD EPYC).", "levels of the glass in our DFT code, once with HSE06 and twice with dielectric-dependent PBE0, 6 runs (119 atoms): 168 to 453 s each on 16 vCPUs (AMD EPYC, Intel Xeon)."]}